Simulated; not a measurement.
{"formula": "SnTaSe4", "space_group": "C2/c", "property": "one free layer's structure and bands, and the energy to peel it off the crystal", "method": {"name": "r²SCAN+rVV10", "program": "dft", "known_error": "In our tests its exfoliation energies lay within the wide scatter of measurements for three crystals and 35% under the one measurement for a fourth, and of gapless layers only graphene has been compared, whose work function it put 0.3 eV too low."}, "notes": ["The layer's values leave out spin–orbit coupling.", "The shortest contact between the crystal's layers is Se–Se.", "The layer was relaxed with about 14 Å of vacuum between its images, keeping its symmetry, and wasn't tested for distortions or unstable vibrations. Its cell is converged to about 0.3% by its stress, with any steps made between relaxations in fixed cells.", "The space group and the ground state are the bulk crystal's, as are the sizes of the errors in the later notes, though their warnings about the method hold for the layer too."], "values": {"exfoliation_energy_meV_per_Å2": 18.3, "exfoliation_energy_meV_per_atom": 62, "layer_band_gap_eV": 0.0, "layer_states_at_fermi_level_per_eV_per_atom": 0.19, "layer_work_function_eV": 5.56, "layer_magnetic_order": "none", "layer_thickness_between_outermost_nuclei_Å": 6.06, "layer_strain_when_freed_percent": {"least": -0.6, "greatest": 0.0}, "layer_spacing_in_the_crystal_Å": 7.83, "shortest_contact_between_layers_Å": 3.58}, "structure": {"free_layer": {"layer_group_in_its_standard_setting": "p112/a", "cell": {"a": 6.461, "b": 6.583, "gamma": 107.67}, "columns": ["element", "x", "y", "height_Å"], "atoms": [["Sn", 0.75, 0.0, -1.368], ["Sn", 0.25, 0.0, 1.368], ["Ta", 0.25, 0.5, -1.36], ["Ta", 0.75, 0.5, 1.36], ["Se", 0.0324, 0.2654, -3.03], ["Se", 0.4676, 0.7346, -3.03], ["Se", 0.0007, 0.7283, -0.656], ["Se", 0.4993, 0.2717, -0.656], ["Se", 0.5007, 0.7283, 0.656], ["Se", 0.9993, 0.2717, 0.656], ["Se", 0.5324, 0.2654, 3.03], ["Se", 0.9676, 0.7346, 3.03]], "relaxed_in": "r²SCAN+rVV10"}, "bulk_crystal": {"cell": {"a": 7.701, "b": 15.664, "c": 6.479, "beta": 125.16}, "sites": [["Sn", "4e", 0, 0.0896, 0.25], ["Ta", "4e", 0, 0.5824, 0.25], ["Se", "8f", 0.2352, 0.4576, 0.2287], ["Se", "8f", 0.217, 0.3077, 0.7406]], "relaxed_in": "r²SCAN+rVV10", "starting_structure": "a calculated one from the Alexandria database"}}, "ground_state": {"method": "r²SCAN+rVV10", "program": "dft", "energy_above_hull_meV_per_atom": 112, "magnetic_order": "none"}, "run_times": {"this_property": ["r²SCAN+rVV10 single point, 9 runs (12 atoms): from 15 s (81 k-points, cell with vacuum) to 53 s (9×9×9 k-mesh) on 16 vCPUs (AMD EPYC), summing to 4.8 min.", "r²SCAN+rVV10 relaxation in a fixed cell, 5 runs (12 atoms, 81 k-points, cell with vacuum): from 21 s (4 steps) to 39 s (5 steps) on 16 vCPUs (AMD EPYC), summing to 2.3 min.", "r²SCAN+rVV10 single point with band energies (12 atoms, 81 k-points, bands at 128 k-points, cell with vacuum): 32 s on 16 vCPUs (AMD EPYC).", "Together these used 2.0 vCPU-hours."]}}